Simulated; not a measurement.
{"formula": "FeSe", "space_group": "Cmme", "property": "relaxed structure and ground state", "method": {"name": "HSEsol", "program": "dft", "in_general": "The crystal is relaxed with density functional theory in a plane-wave PAW code, using HSEsol, a hybrid of PBEsol with a quarter of exact exchange at short range, with spin. DFT starts from a learned potential's guess (PET-MAD or PET-OMat) where that lies near the starting structure, and from the starting structure too where the guess goes far. A few collinear magnetic orders are tried wherever a moment survives, and the relaxation keeps the starting symmetry unless such an order lowers it. All this is at 0 K, for perfectly ordered crystals, without zero-point energy, spin–orbit coupling, a Hubbard U or long-range dispersion forces. Here r²SCAN relaxes each crystal first and searches its magnetic orders. HSEsol then relaxes it again on a coarser k-mesh, and its energy is corrected to the usual mesh by the change that r²SCAN shows between the two. In HSE06, where we tested it, that leaves an error of about 2 meV per atom in an insulator, and up to 20 in a metal. Where both functionals give a crystal no moments and a gap of over 0.15 eV, and r²SCAN shows that the coarser mesh displaces its structure, that is corrected in the same way.", "caveats": ["HSEsol keeps HSE06's screening length, which HSE06's authors chose partly by its agreement with 13 solids' measured band gaps, and this crystal may have been among them."]}, "caution": "Some of these results are doubtful; see the notes after them.", "values": {"volume_Å3_per_atom": 21.95, "density_g_per_cm3": 5.1, "formation_energy_eV_per_atom": -0.526, "band_gap_eV": 1.61, "least_direct_gap_eV": 1.61, "magnetic_order": "antiferromagnetic", "net_spin_moment_μB_per_formula_unit": 0.0, "largest_atomic_spin_moment_μB": 3.29}, "structure": {"cell": {"a": 5.357, "b": 5.735, "c": 5.716}, "sites": [["Fe", "4a", 0.25, 0, 0], ["Se", "4g", 0, 0.25, 0.2527]], "relaxed_in": "HSEsol", "starting_structure": "a measured one from the Crystallography Open Database", "before_relaxation": {"space_group": "P4/nmm", "origin_choice": 2, "cell": {"a": 3.774, "c": 5.522}, "sites": [["Fe", "2a", 0.75, 0.25, 0], ["Se", "2c", 0.25, 0.25, 0.2653]]}}, "measured": ["Measured at 295 K, in space group P4/nmm: a = 3.774 Å and c = 5.522 Å (Greenfield et al., Chemistry of Materials, 2014; COD 4002152). The relaxed volume is 11.6% larger. The relaxed crystal is less symmetric than the measured one: its cell's shape differs by strains of up to 3.5%, and its atoms are displaced by up to 0.07 Å."], "notes_on_the_results": {"notes": ["Relaxed FeSe: space group Cmme, 4 atoms in the primitive cell, 21.95 Å³ per atom, 5.10 g/cm³", "The crystal began in space group P4/nmm with 4 atoms in the primitive cell, and lost some of that symmetry.", "Neighbours: Fe has 4 Se at 2.44 Å and 4 Fe (2 at 2.68 and 2 at 2.87 Å) [FeSe₄ tetrahedron, angles 107 to 113°]. Se has 4 Fe at 2.44 Å.", "The strongest bonds, judged by their lengths, form layers, and the shortest contact between those is Se–Se at 3.89 Å.", "DFT ends in this structure both from the starting structure and from a learned potential's guess. Those two relaxations were in r²SCAN, from whose result HSEsol went on.", "Formation energy: −0.526 eV per atom, from ferromagnetic bcc Fe (space group Im-3m) and trigonal Se (space group P3_121).", "Magnetism: antiferromagnetic, with no net moment. Spins are parallel out to 2.68 Å, and opposed in all of the Fe–Fe pairs at 2.87 Å and in all at 3.92 Å. The moments within atomic spheres, whose radii are about 0.4 of each atom's shortest bond and so grow with it, are Fe ±3.29 μB. r²SCAN searched the magnetic orders from 19 collinear starts, and its best with opposed spins was then relaxed in HSEsol, as were parallel spins. In HSEsol it lies 231 meV per Fe below them. On HSEsol's own k-mesh, which can miss the band edges, the parallel state's gap is 0.62 eV, against this one's 1.69. In r²SCAN itself, the best order with opposed spins lies 336 meV per Fe below parallel spins. The parallel state has little or no gap there.", "r²SCAN had relaxed the crystal to 22.28 Å³ per atom.", "In our tests HSE06 gave gaps of over 1 eV to several magnetic chalcogenides of V to Ni that may really be metals. So this one's gap may be false too, and its energy and structure are less sure than usual.", "Band gap (HSEsol): 1.61 eV, direct. That is in the zone of the magnetic cell, which is twice as large as the crystal's primitive cell and folds its bands. On this structure r²SCAN's gap is 0.69 eV, and its least direct gap is 0.71 eV."], "on_the_method": {"caveats": ["In our tests HSE06 gave gaps of over 1 eV to several magnetic chalcogenides of V to Ni that may really be metals. So this one's gap may be false too, and its energy and structure are less sure than usual."]}}, "run_times": {"this_calculation": ["r²SCAN single point, 42 runs: from 4 s (4 atoms, 384 k-points, spin-polarised, light settings) to 24 s (8 atoms, 200 k-points, spin-polarised, light settings) on 4 vCPUs, summing to 7.2 min.", "r²SCAN single point, 9 runs (spin-polarised, light settings): from 7 s (16 atoms, 100 k-points) to 26 s (16 atoms, 128 k-points) on 16 vCPUs, summing to 2.2 min.", "r²SCAN relaxation, 8 runs (4 atoms): from 8 s (150 k-points, spin-polarised, 4 steps) to 18 s (490 k-points, spin-polarised, 13 steps) on 4 vCPUs (AMD EPYC), summing to 93 s.", "r²SCAN relaxation, 24 runs (spin-polarised): from 4 s (8 atoms, 96 k-points, 2 steps) to 72 s (8 atoms, 600 k-points, 6 steps) on 16 vCPUs, summing to 8.4 min.", "r²SCAN single point (16 atoms, 96 k-points, spin-polarised, light settings): 47 s on 16 vCPUs (Intel Xeon).", "HSEsol single point, 4 runs (spin-polarised): from 47 s (4 atoms, 128 k-points) to 2.5 min (8 atoms, 64 k-points) on 16 vCPUs, summing to 6.5 min.", "PBEsol+U single point, 2 runs (spin-polarised): 2 s (4 atoms, 32 k-points) and 3 s (8 atoms, 16 k-points) on 4 vCPUs (AMD EPYC).", "PBEsol+U search for the lowest filling of the orbitals (4 atoms, 32 k-points, spin-polarised, light settings): 25 s on 4 vCPUs (AMD EPYC).", "PBEsol+U single point (4 atoms, 32 k-points, spin-polarised): 2 s on 4 vCPUs (AMD EPYC).", "HSEsol relaxation, 2 runs (spin-polarised): 4.8 min (8 atoms, 64 k-points, 4 steps) and 4.9 min (4 atoms, 128 k-points, 8 steps) on 16 vCPUs.", "r²SCAN single point with band energies (8 atoms, 240 k-points, bands at 117 k-points, spin-polarised): 9 s on 16 vCPUs (AMD EPYC).", "r²SCAN single point with band energies (8 atoms, 240 k-points, bands at 26 k-points, spin-polarised): 15 s on 4 vCPUs (AMD EPYC).", "HSEsol single point with band energies (8 atoms, 48 k-points, bands at 3 k-points, spin-polarised): 2.0 min on 16 vCPUs (AMD EPYC).", "Together these used 8.5 vCPU-hours."]}}